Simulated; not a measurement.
{"formula": "Li2BeH4", "space_group": "I-42m", "property": "orbital make-up of the electronic states", "method": {"name": "r²SCAN, with Löwdin's projections of the states", "program": "our DFT code", "known_error": "In our tests on 61 crystals, our DFT code and VASP agreed within 0.05 eV on a centre and 1 point on a share nine times in ten, but another choice of orbitals often changes a share by 10 to 60% of itself, and typically moves a centre by 0.1 eV, or by 0.3 for an early metal's d and 0.7 for a metal's p."}, "notes": ["Our DFT code projects the states on free atoms' orbitals, made orthogonal by Löwdin's method, and our own script averages over energy, so counts and shares are approximate.", "A shell's centre is the mean energy of the middle 80% of its filled states, over all its element's atoms, and its marks are the means around their 10% and 90% points. Its count includes its share of the bonds, so a formally empty shell has one too.", "Energies are from the valence-band top, and states are counted down to −12 eV. A shell may have gaps between its marks, so its centre is a mean and needn't be a level. Weight in a distant band can pull a mark far out, and the centre too.", "The shares of the highest filled and the lowest empty state are means over any states that are degenerate with them. Those within 0.3 eV can differ, since a flatter band nearby can outweigh that state.", "The remaining notes are on the crystal's structure and ground state.", "The gap in r²SCAN is typically 20 to 30% too narrow, by our tests."], "caution": "Some of these results are doubtful; see the notes after them.", "structure": {"cell": {"a": 4.488, "c": 6.502}, "sites": [["Li", "4d", 0, 0.5, 0.25], ["Be", "2a", 0, 0, 0], ["H", "8i", 0.1885, 0.1885, 0.1188]], "relaxed_in": "r²SCAN", "starting_structure": "a calculated one from the Alexandria database"}, "values": {"filled_shells": {"H 1s": {"electrons_per_atom": 1.2, "centre_eV": -2.18, "lower_mark_eV": -4.7, "upper_mark_eV": -0.9}}, "shares_within_0.3_eV_of_the_valence_band_top_percent": {"H 1s": 69, "the rest": 31}, "shares_within_0.3_eV_of_the_conduction_band_bottom_percent": {"H 1s": 19, "the rest": 81}, "shares_of_the_highest_filled_state_percent": {"H 1s": 70, "the rest": 30}, "shares_of_the_lowest_empty_state_percent": {"H 1s": 19, "the rest": 81}}, "ground_state": {"method": "r²SCAN", "program": "our DFT code", "energy_above_hull_meV_per_atom": 12, "magnetic_order": "none"}, "notes_on_the_results": {"notes": ["The rest of the states lies in shells that aren't named, such as most elements' outer s, or in no orbital, as between the atoms. At the conduction-band bottom it is so large that the named shells are a poor description. Most metals' empty p shells aren't projected on, so their neighbours' counts and shares take in part of that weight.", "The remaining notes are on the crystal's structure and ground state.", "The crystal lies 12 meV per atom above another structure of this formula, a measured one (COD 4311660) in space group P2_1/c."]}, "run_times": {"this_property": ["Our DFT code, r²SCAN single point with density of states (7 atoms, 8×8×8 k-mesh, 17×17×17 k-mesh for the density of states): 5 s on 16 vCPUs (Intel Xeon)."]}}